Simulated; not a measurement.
{"formula": "Cs3KTc2O8", "space_group": "C2/m", "property": "phonon spectrum", "method": {"name": "harmonic phonons by finite displacements in r²SCAN", "program": "Our DFT code for the forces and phonopy 4.13 for the dynamical matrices, with our own scripts for the force constants, their interpolation and the sums", "known_error": "In our tests of r²SCAN, 11 of 136 crystals with a measured structure had an imaginary mode, and in 7 crystals whose lowest mode was at 20i to 73i cm⁻¹, VASP's lay within 9 cm⁻¹ of it. Those tests had phonopy's usual interpolation, and not this one, which hasn't been tested against measurement. It's least sure for the softest sound waves, which it can make too stiff or too soft, above all in layers, chains or molecules."}, "notes": ["The force constants are from frozen waves at 6 distinct wavevectors, on a superlattice that is at least 12 Å across.", "The zone's boundary is listed only where a wave doubles the cell.", "A negative frequency is an imaginary one.", "Wavevectors q are in the reciprocal axes of the conventional cell.", "The remaining notes are on the crystal's structure and ground state.", "r²SCAN can choose the wrong magnetic order, or give one to a crystal that really has none."], "caution": "Some of these results are doubtful; see the notes after them.", "values": {"has_imaginary_modes": true, "most_imaginary_frequency_cm-1": -231, "most_imaginary_at": "q = (1, 0, 0)", "highest_frequency_cm-1": 886, "optical_frequencies_at_gamma_cm-1": [-218, -174, 22, 35, 45, 47, 62, 65, 71, 71, 80, 82, 82, 82, 82, 92, 95, 96, 99, 106, 142, 142, 150, 229, 241, 245, 270, 296, 296, 332, 340, 758, 758, 759, 792, 793, 850, 855, 886], "frequencies_at_zone_boundary_cm-1": {"q = (1, 0, 0)": [-231, -183, 31, 32, 39, 43, 45, 52, 55, 61, 63, 68, 68, 72, 79, 80, 91, 92, 93, 101, 103, 116, 116, 142, 145, 148, 227, 243, 254, 264, 300, 309, 330, 347, 742, 753, 759, 760, 801, 828, 864, 869], "q = (1, 0, 1/2)": [-228, -187, 29, 40, 45, 48, 49, 55, 57, 64, 65, 67, 72, 81, 82, 82, 90, 90, 91, 99, 102, 113, 116, 142, 144, 147, 231, 239, 245, 276, 300, 305, 335, 337, 745, 751, 753, 758, 816, 820, 852, 879], "q = (0, 0, 1/2)": [-218, -176, 7, 21, 26, 29, 45, 50, 56, 69, 70, 70, 73, 75, 77, 78, 83, 83, 87, 94, 96, 99, 107, 143, 143, 153, 231, 240, 256, 258, 295, 296, 333, 334, 757, 760, 776, 786, 806, 812, 871, 880], "q = (1/2, 1/2, 0)": [-193, -179, 25, 31, 40, 43, 45, 50, 55, 60, 61, 65, 69, 71, 80, 87, 87, 91, 92, 99, 107, 115, 118, 142, 144, 151, 240, 246, 258, 263, 300, 300, 330, 340, 748, 759, 767, 787, 809, 816, 852, 863], "q = (1/2, 1/2, 1/2)": [-190, -184, 26, 38, 47, 47, 54, 56, 59, 62, 63, 67, 70, 79, 80, 82, 88, 88, 96, 99, 102, 114, 116, 141, 144, 150, 242, 246, 254, 264, 298, 300, 331, 333, 748, 758, 775, 781, 796, 824, 854, 864]}, "dispersion_cm-1": {"(ζ, 0, 0)": {"ζ = 0": [-218, -174, 0, 0, 0, 22, 35, 45, 47, 62, 65, 71, 71, 80, 82, 82, 82, 82, 92, 95, 97, 99, 106, 142, 142, 150, 229, 241, 245, 270, 296, 296, 332, 340, 758, 758, 759, 792, 793, 850, 855, 886], "ζ = 1/2*": [-223, -180, 19, 24, 34, 38, 43, 49, 52, 58, 63, 70, 72, 73, 77, 81, 86, 91, 91, 98, 100, 106, 109, 142, 145, 149, 229, 243, 250, 265, 298, 304, 333, 343, 749, 755, 759, 781, 797, 837, 860, 876], "ζ = 1": [-231, -183, 31, 32, 39, 43, 45, 52, 55, 61, 63, 68, 68, 72, 79, 80, 91, 92, 93, 101, 103, 116, 116, 142, 145, 148, 227, 243, 254, 264, 300, 309, 330, 347, 742, 753, 759, 760, 801, 828, 864, 869]}, "(0, ζ, 0)": {"ζ = 0": [-218, -174, 0, 0, 0, 22, 35, 45, 47, 62, 65, 71, 71, 80, 82, 82, 82, 82, 92, 95, 97, 99, 106, 142, 142, 150, 229, 241, 245, 270, 296, 296, 332, 340, 758, 758, 759, 792, 793, 850, 855, 886], "ζ = 1/2*": [-193, -180, 26, 31, 34, 40, 48, 54, 56, 56, 59, 67, 73, 75, 80, 84, 90, 92, 93, 99, 103, 115, 117, 143, 144, 149, 239, 247, 256, 265, 297, 302, 329, 340, 750, 751, 768, 796, 804, 817, 854, 860], "ζ = 1": [-231, -183, 31, 32, 39, 43, 45, 52, 55, 61, 63, 68, 68, 72, 79, 80, 91, 92, 93, 101, 103, 116, 116, 142, 145, 148, 227, 243, 254, 264, 300, 309, 330, 347, 742, 753, 759, 760, 801, 828, 864, 869]}, "(0, 0, ζ)": {"ζ = 0": [-218, -174, 0, 0, 0, 22, 35, 45, 47, 62, 65, 71, 71, 80, 82, 82, 82, 82, 92, 95, 97, 99, 106, 142, 142, 150, 229, 241, 245, 270, 296, 296, 332, 340, 758, 758, 759, 792, 793, 850, 855, 886], "ζ = 1/4*": [-218, -175, 10, 15, 21, 32, 36, 46, 49, 66, 67, 71, 71, 78, 79, 82, 83, 85, 91, 93, 96, 99, 105, 142, 143, 152, 230, 241, 248, 267, 295, 296, 332, 338, 757, 759, 766, 790, 796, 833, 866, 882], "ζ = 1/2": [-218, -176, 7, 21, 26, 29, 45, 50, 56, 69, 70, 70, 73, 75, 77, 78, 83, 83, 87, 94, 96, 99, 107, 143, 143, 153, 231, 240, 256, 258, 295, 296, 333, 334, 757, 760, 776, 786, 806, 812, 871, 880]}}, "density_of_states": {"bin_width_cm-1": 50, "percent_of_modes": [12, 31, 13, 1, 5, 7, 6, 0, 0, 0, 0, 0, 0, 0, 1, 9, 4, 5], "percent_imaginary": 4.8}, "mean_frequency_cm-1": null, "zero_point_energy_meV_per_atom": null, "vibrational_entropy_J_per_K_mol_atoms": null, "isochoric_heat_capacity_J_per_K_mol_atoms": null}, "structure": {"cell": {"a": 11.128, "b": 6.459, "c": 8.382, "beta": 90.25}, "sites": [["Cs", "2a", 0, 0, 0], ["Cs", "4i", 0.3335, 0, 0.3388], ["K", "2c", 0, 0, 0.5], ["Tc", "4i", 0.3327, 0, 0.7852], ["O", "4i", 0.1828, 0, 0.7098], ["O", "4i", 0.3227, 0, 0.9929], ["O", "8j", 0.0915, 0.2823, 0.2956]], "relaxed_in": "r²SCAN", "starting_structure": "a calculated one from the Alexandria database"}, "ground_state": {"method": "r²SCAN", "program": "our DFT code", "energy_above_hull_meV_per_atom": 0, "magnetic_order": "ferromagnetic", "kind_of_order_is_decided_in_this_method": false}, "notes_on_the_results": {"notes": ["For the interpolation, each force constant is shared among its pair's periodic images, with weights that fall as the seventh power of their distance, and the shares are then adjusted to meet Born and Huang's conditions of rotational invariance and zero stress. That leaves the modes at the superlattice's own wavevectors as they were calculated.", "With so small a gap the electrons are smeared by 0.15 eV, as a metal's are, which can put some of them across it.", "The band gap in r²SCAN is too small for Born charges, so the LO–TO splitting is left out near Γ, and the top of each band of modes may be too low. So may the highest frequency, and any gap between the bands may be too wide or not be real.", "There are imaginary modes at 6 of the 6 wavevectors that were calculated. The lowest calculated mode is 231i cm⁻¹ at the zone-boundary point q = (1, 0, 0). It has 98% of its kinetic energy on O. O moves furthest. So the crystal would distort at 0 K, unless zero-point motion prevents it. Heat can make such a structure stable, which harmonic phonons can't show.", "The sums over the modes don't count as values, since they need every mode to be real. With every imaginary mode, which is 4.8% of all, taken as a real one of the same size, the sums over the zone give a mean frequency of 261 cm⁻¹, a zero-point energy of 48.6 meV per atom, and at 298 K an entropy of 34.9 and a heat capacity of 20.8 J/(K·mol of atoms). The lowest gap in the spectrum runs from 118 to 141 cm⁻¹.", "The forces are those of its calculated ferromagnetic order at 0 K.", "The dispersion's lines are in the reciprocal axes of the conventional cell, and run from Γ up to the wave that doubles the primitive cell. A point with * is interpolated, which is least sure for the lowest branches, and can make a real mode imaginary, or an imaginary one real. Without the LO–TO splitting, its longitudinal modes may be too low at ζ = 0, and any interpolated point is less sure.", "The remaining notes are on the crystal's structure and ground state.", "The crystal's relaxation began in space group P-3m1 with 14 atoms in the primitive cell, and didn't keep that symmetry.", "The magnetic order is undecided, since the lowest states are too close to rank with confidence.", "Without a U, the gap in r²SCAN of a compound with moments on an open d shell can be several times too narrow."]}, "run_times": {"this_property": ["Our DFT code, r²SCAN single point, 118 runs (spin-polarised): from 20 s (14 atoms, 144 k-points) to 4.9 min (28 atoms, 72 k-points) on 16 vCPUs, summing to 2.9 h.", "phonopy, phonon spectrum and thermal properties from given force constants (14 atoms): 2 s on 4 vCPUs (AMD EPYC).", "phonopy, phonon spectrum and thermal properties from given force constants (14 atoms): 3 s on 1 vCPU (Intel Xeon).", "phonopy, phonon density of states from given force constants (14 atoms): 1 s on 1 vCPU (Intel Xeon).", "phonopy, phonon dispersion from given force constants (14 atoms): 1 s on 1 vCPU (Intel Xeon).", "Together these used 47 vCPU-hours."]}}